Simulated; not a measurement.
{"formula": "Li2Ca3BiO6", "space_group": "C2/m", "property": "band gap", "method": {"name": "HSE06, without phonons or spin–orbit coupling", "program": "dft", "known_error": "We have no test on such magnets, and in our tests on 44 magnetic insulators of 3d metals HSE06 missed the measured gap by 0.7 eV on average."}, "notes": ["The least direct gap is taken within one spin.", "Spin–orbit coupling, which is left out, may narrow or close this gap.", "In our tests on 266 insulators with bismuth, it took 0.45 eV off the gap in the median, and up to 1.7.", "HSE06 with spin–orbit coupling isn't set up here for magnets.", "Coordinates of k are in the reciprocal axes of the conventional cell.", "The remaining notes are on the crystal's structure and ground state.", "Without a U, r²SCAN can turn an insulating oxide or halide with moments into a metal.", "r²SCAN can give a metal moments that are too large, or that the real one lacks, and can choose the wrong order."], "caution": "The crystal's structure or ground state is in some doubt; see the notes after the results.", "values": {"band_gap_eV": 0.43, "gap_type": "between opposite spins", "valence_top_at": "zone-boundary point k = (0, 0, 0.5)", "conduction_bottom_at": "Γ", "least_direct_gap_eV": 2.3, "least_direct_gap_at": "Γ", "band_gap_with_spin_orbit_eV": null, "sizes_of_the_largest_moments_within_atomic_spheres_μB": {"O": 0.15, "Bi": 0.13}}, "structure": {"cell": {"a": 5.745, "b": 9.98, "c": 5.65, "beta": 109.32}, "sites": [["Li", "4g", 0, 0.1653, 0], ["Ca", "2c", 0, 0, 0.5], ["Ca", "4h", 0, 0.3265, 0.5], ["Bi", "2b", 0, 0.5, 0], ["O", "4i", 0.2602, 0, 0.2489], ["O", "8j", 0.2457, 0.338, 0.2448]], "relaxed_in": "r²SCAN", "starting_structure": "a calculated one from the Alexandria database"}, "ground_state": {"method": "r²SCAN", "program": "dft", "energy_above_hull_meV_per_atom": 80, "band_gap_eV": 0.0, "band_gap_with_spin_orbit_eV": 0.0, "magnetic_order": "ferromagnetic", "kind_of_order_is_decided_in_this_method": false}, "notes_on_the_results": {"notes": ["The valence top is in the majority spin, and the conduction bottom in the other.", "The remaining notes are on the crystal's structure and ground state.", "The magnetic order is undecided, since a rougher run with opposed spins, which are slight within the atomic spheres, ended near or below parallel spins and wasn't followed up.", "By the formula's charges, its Bi has a partly filled s shell, so in the real crystal those ions may split into two valences, and have no moments. In our tests the lowest forms of BaBiO₃, SrBiO₃ and BiO₂ had two Bi sites and no moments."]}, "run_times": {"this_property": ["HSE06 single point with band energies, 2 runs (12 atoms, 5×5×5 k-mesh, spin-polarised): 65 s (bands at 7 k-points) and 80 s (bands at 5 k-points) on 16 vCPUs (Intel Xeon)."]}}